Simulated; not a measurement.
{"formula": "CrPdAs", "space_group": "Pnma", "property": "magnetic ground state among collinear orders", "method": {"name": "r²SCAN", "program": "dft", "known_error": "On metals of V to Ni other than oxides and halides in our tests, it told rightly whether a magnet has a net moment or is an antiferromagnet in 82 of 96, made strong magnets' net moments 14% too large on average, and gave moments to 13 of 22 that have no magnetic order. Its competing phases and elements may have used any of our builds. Put on one zero, their energies agreed within 0.13 meV per atom in nine of ten, but about one magnetic run in fifty ended in another state."}, "notes": ["The moments are spins alone, and a site's is that within a sphere whose radius is about 0.4 of its atom's shortest bond.", "The polarisation is averaged over about 0.1 eV.", "Moments that are too large can reverse the polarisation's sign, as they do in iron.", "r²SCAN puts the magnetic metals Cr, Fe and Co too low in energy beside many of their compounds, so one that has been made can seem unstable, most of all where that element is among its competing phases.", "In our tests r²SCAN made most magnetic metals' net moments too large, a few by over half. A weak moment can be several times too large, and even a large one may not be real.", "r²SCAN's large moments on Cr made several metals' volumes over 5% too large in our tests."], "caution": "Some of these results are doubtful; see the notes after them.", "structure": {"cell": {"a": 6.452, "b": 3.781, "c": 7.638}, "sites": [["Cr", "4c", 0.0416, 0.25, 0.1727], ["Pd", "4c", 0.1422, 0.25, 0.5649], ["As", "4c", 0.2351, 0.25, 0.8734]], "relaxed_in": "r²SCAN", "starting_structure": "a calculated one from the Open Quantum Materials Database"}, "values": {"magnetic_order": "ferromagnetic", "kind_of_order_is_decided_in_this_method": true, "net_moment_μB_per_formula_unit": 3.15, "magnetisation_T": 0.79, "site_moments_μB": {"Cr": 3.32, "Pd": -0.13, "As": -0.2}, "spin_polarisation_at_fermi_level_percent": 3, "list_of_orders": [{"order": "parallel spins", "energy_meV_per_magnetic_atom": 0}, {"order": "spins opposed in half of the Cr–Cr pairs at 3.29 Å, all at 3.44 Å and all at 7.22 Å", "energy_meV_per_magnetic_atom": 107}, {"order": "spins opposed in half of the Cr–Cr pairs at 3.29 Å, all at 3.44 Å and none at 7.22 Å", "energy_meV_per_magnetic_atom": 109}, {"order": "spins opposed in none of the Cr–Cr pairs at 3.29 Å, half at 3.44 Å and half at 7.22 Å", "energy_meV_per_magnetic_atom": 134}, {"order": "spins opposed in all of the Cr–Cr pairs at 3.29 Å, half at 3.44 Å and half at 7.22 Å", "energy_meV_per_magnetic_atom": 157}]}, "ground_state": {"method": "r²SCAN", "program": "dft", "energy_above_hull_meV_per_atom": 17}, "notes_on_the_results": {"notes": ["By their coarse meshes of k-points, the list's energies can be several meV off.", "Another structure of this formula, one from the Materials Project in space group P-62m, lies 16 meV per atom below the crystal.", "This is the lowest state found from 11 collinear starts. The list's distances and energies, per Cr, are from rougher runs with fewer k-points, on the structure relaxed from parallel spins. With the two compared states relaxed and with the full k-points, the best other state lies 84 meV per Cr higher. The list leaves out further states, from +155 up."]}}